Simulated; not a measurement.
{"formula": "Ag2O", "space_group": "Pn-3m", "property": "point defect", "of": {"defect": "interstitial Cu"}, "method": {"name": "HSE06 supercell at one k-point, with the atoms held where r²SCAN left them after a search in PBEsol, and corrected for its size", "program": "VASP 6.6.1, with our DFT code for the band gap and the permittivities, and pydefect 0.10.1 for the correction", "known_error": "This sort of defect wasn't checked systematically, but donors' levels deeper than 0.1 eV were 0.3 eV from measured ones on average, and anion vacancies' 0.5 eV."}, "notes": ["Where Cu has a partly filled d or f shell, its levels are less sure, since its structures and spins come from semilocal functionals, and a hybrid too can misplace such a shell.", "Only the nearest neighbours are listed, so longer bonds may be left out.", "A shallow level's depth isn't the hybrid's own, since the model takes its mass and permittivity from the study in r²SCAN.", "The remaining notes are on the crystal's structure and ground state.", "r²SCAN puts Cu's and Ag's filled d levels too high, so such a compound's gap is typically 0.8 to 1.5 eV too narrow, and can close."], "caution": "Some of these results are doubtful; see the notes after them.", "values": {"host_band_gap_eV": 1.14, "stable_charges": [1, 0], "transition_levels": [{"charges": "+1/0", "above_valence_band_eV": 0.99, "below_conduction_band_eV": 0.15, "kind": "shallow donor"}]}, "structure": {"origin_choice": 2, "cell": {"a": 4.757}, "sites": [["Ag", "4b", 0, 0, 0], ["O", "2a", 0.25, 0.25, 0.25]], "relaxed_in": "r²SCAN", "starting_structure": "a measured one from the Crystallography Open Database"}, "ground_state": {"method": "r²SCAN", "program": "our DFT code", "energy_above_hull_meV_per_atom": 0, "magnetic_order": "none"}, "notes_on_the_results": {"notes": ["Charges from +3 to −1 were calculated, in a supercell of 48 atoms whose images lie 9.5 Å apart. There, at one mean-value k-point, away from Γ, VASP relaxed nine defect structures with PBEsol, and then, with r²SCAN, the best at each charge that the defect held. A relaxation stops, often at its first step in the second functional, once it is predicted to gain under 4 meV more in the first or 8 meV in the second, and that gain is counted. One that runs out of steps may have up to 50 meV left. The size correction (after Kumagai and Oba) uses a static permittivity of 6.9, from our DFT code's perturbation theory with r²SCAN. That functional gives this crystal a direct gap of only 0.24 eV, so the permittivity is a rough one, from a coarse k-mesh that avoids the points of high symmetry.", "VASP then ran HSE06 on two of the defect's structures and on the perfect cell, with the atoms held. Those are the states that were stable in r²SCAN or might become so, with any other spin that lay lowest in PBEsol but that neither of the two could hold, and the hybrid hasn't tested any other charge. The valence-band top is the perfect cell's highest level, moved by r²SCAN's step from its k-point to the true top, and the gap of 1.1 eV is HSE06's by our DFT code.", "As the Fermi level rises through the gap, the defect's charge goes from +1 to 0. (+1/0) is shallow: no deeper state of its electron was found, and a hydrogen-like model with a calculated band mass of 0.53 free-electron masses binds it by roughly 0.15 eV. No negative state was found to be stable in the gap.", "Counting from the valence-band top, the study from r²SCAN's energies, in the same gap, has (+1/0) shallow, about 0.15 eV from the conduction-band bottom by a hydrogen-like model.", "At a charge of +1, it has 2 O at 1.86 Å."]}, "run_times": {"this_property": ["Our DFT code, r²SCAN single point (6 atoms, 5×5×5 k-mesh): 7 s on 4 vCPUs (Intel Xeon).", "Our DFT code, HSE06 single point (6 atoms, 128 k-points): 10 s on 16 vCPUs (AMD EPYC).", "Our DFT code, r²SCAN single point with band energies (6 atoms, 256 k-points, bands at 4 k-points): 9 s on 4 vCPUs (Intel Xeon).", "Our DFT code, r²SCAN DFPT permittivity and Born charges with their ground state (6 atoms, 5×5×5 k-mesh): 2.3 min on 4 vCPUs (Intel Xeon).", "Our DFT code, r²SCAN DFPT Γ-point phonons with their ground state (6 atoms, 5×5×5 k-mesh): 10 min on 4 vCPUs (Intel Xeon).", "pydefect, finite-size charge corrections, 10 runs: 2 s each on 4 vCPUs (Intel Xeon), summing to 20 s.", "Its runs, timed or not, include those on the perfect crystal, and the semilocal search for the defect's structures."]}}